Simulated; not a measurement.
{"formula": "BaGeO3", "space_group": "C2/c", "property": "point defect", "of": {"defect": "Co on Ge's site", "site": ["Ge", "8f", 0.1243, 0.4577, 0.2468]}, "method": {"name": "HSE06 supercell at one k-point, with the atoms held where r²SCAN left them after a search in PBEsol, and corrected for its size", "program": "VASP 6.6.1, with our DFT code for the band gap and the permittivities, and pydefect 0.10.1 for the correction", "known_error": "Twelve levels of V to Ni in five semiconductors, none an oxide or halide, lay 0.2 eV too near the valence band on average and up to 0.75."}, "notes": ["Where Co has a partly filled d or f shell, its levels are less sure, since its structures and spins come from semilocal functionals, and a hybrid too can misplace such a shell.", "Only the nearest neighbours are listed, so longer bonds may be left out.", "The remaining notes are on the crystal's structure and ground state.", "The gap in r²SCAN is typically 20 to 30% too narrow, by our tests."], "caution": "Some of these results are doubtful; see the notes after them.", "values": {"host_band_gap_eV": 5.42, "stable_charges": [1, 0, -1, -2], "transition_levels": [{"charges": "+1/0", "above_valence_band_eV": 0.58, "below_conduction_band_eV": 4.84}, {"charges": "0/-1", "above_valence_band_eV": 2.17, "below_conduction_band_eV": 3.25}, {"charges": "-1/-2", "above_valence_band_eV": 4.56, "below_conduction_band_eV": 0.86}]}, "structure": {"cell": {"a": 13.221, "b": 7.651, "c": 11.681, "beta": 111.69}, "sites": [["Ba", "4c", 0.25, 0.25, 0], ["Ba", "8f", 0.0869, 0.2404, 0.4993], ["Ge", "4e", 0, 0.8319, 0.25], ["Ge", "8f", 0.1243, 0.4577, 0.2468], ["O", "4e", 0, 0.3635, 0.25], ["O", "8f", 0.0479, 0.069, 0.8919], ["O", "8f", 0.1093, 0.3078, 0.7484], ["O", "8f", 0.1253, 0.409, 0.1037], ["O", "8f", 0.2212, 0.4085, 0.3885]], "relaxed_in": "r²SCAN", "starting_structure": "a calculated one from the Alexandria database"}, "ground_state": {"method": "r²SCAN", "program": "our DFT code", "energy_above_hull_meV_per_atom": 0, "magnetic_order": "none"}, "notes_on_the_results": {"notes": ["Charges from +3 to −3 were calculated, in a supercell of 90 atoms whose images lie 11.7 Å apart. There, at one mean-value k-point, away from Γ, VASP relaxed 37 defect structures with PBEsol, and then, with r²SCAN, the best at each charge that the defect held. A relaxation stops, often at its first step in the second functional, once it is predicted to gain under 4 meV more in the first or 8 meV in the second, and that gain is counted. One that runs out of steps may have up to 50 meV left. The size correction (after Kumagai and Oba) uses a static permittivity of 7.2 to 8.8 by axis. Of two sites it is on the one that is lowest at a charge of −1, by 0.01 eV in PBEsol. Its other charges were started only there, and on another site its levels may differ.", "VASP then ran HSE06 on six of the defect's structures and on the perfect cell, with the atoms held. Those are the states that were stable in r²SCAN or might become so, with any other spin that lay lowest in PBEsol but that neither of the two could hold, and the hybrid hasn't tested any other charge. The valence-band top is the perfect cell's highest level, moved by r²SCAN's step from its k-point to the true top, and the gap of 5.4 eV is HSE06's by our DFT code.", "As the Fermi level rises through the gap, the defect's charge goes from +1 to 0, then −1, then −2. (+1/0) lies 0.58 eV above the valence-band top and 4.84 eV below the conduction-band bottom. (0/−1) lies 2.17 eV above the valence-band top and 3.25 eV below the conduction-band bottom. (−1/−2) lies 4.56 eV above the valence-band top and 0.86 eV below the conduction-band bottom.", "Counting from the valence-band top, the study from r²SCAN's energies, in the same gap, has (+2/+1) at 0.28 eV; (+1/0) at 1.20 eV; (0/−1) at 2.68 eV; (−1/−2) at 4.92 eV.", "At a charge of −1, with four unpaired electrons and 79% of the atoms' spin on one Co, it has 4 O at 1.77 to 1.96 Å, where Ge had 4 O at 1.72 to 1.81 Å. At a charge of −2, with three unpaired electrons and 92% of the atoms' spin on one Co, it has 4 O at 1.88 to 2.03 Å, where Ge had 4 O at 1.72 to 1.81 Å. At a charge of 0, with five unpaired electrons and 67% of the atoms' spin on one Co, it has 4 O at 1.74 to 1.84 Å, where Ge had 4 O at 1.72 to 1.81 Å. At a charge of +1, with four unpaired electrons and 66% of the atoms' spin on one Co, it has 4 O at 1.68 to 1.79 Å, where Ge had 4 O at 1.72 to 1.81 Å.", "In HSE06 some of the charge is in a band at a charge of −3, so that state is left out.", "In r²SCAN another spin lay about as low at a charge of +1 and 0. The hybrid may not have been run with that spin, so such a charge may be more stable than it seems here.", "HSE06 often makes so wide a gap too narrow, by a few tenths of an eV or, in the widest, by over 2 eV, so levels may lie further from one edge or both than is given, and one just inside the true gap may be missed."]}, "run_times": {"this_property": ["Our DFT code, r²SCAN single point (30 atoms, 18 k-points): 13 s on 4 vCPUs (AMD EPYC).", "Our DFT code, HSE06 single point with band energies (30 atoms, 15 k-points, bands at 1 k-point): 3.1 min on 16 vCPUs (AMD EPYC).", "Our DFT code, r²SCAN single point with band energies (30 atoms, 42 k-points, bands at 4 k-points): 9 s on 16 vCPUs (AMD EPYC).", "Our DFT code, r²SCAN DFPT Γ-point phonons, permittivity and Born charges with their ground state (30 atoms, 18 k-points, further k-points of its own for the field's response): 1.8 min on 16 vCPUs (AMD EPYC).", "pydefect, finite-size charge corrections, 48 runs: 2 to 3 s each on 4 vCPUs, summing to 1.9 min.", "Its runs, timed or not, include those on the perfect crystal, and the semilocal search for the defect's structures."]}}